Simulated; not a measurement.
{"formula": "Mo2O3(PO4)2", "space_group": "P2_1/m", "property": "spin–orbit splittings at the band edges", "method": {"name": "r²SCAN with spin–orbit coupling", "program": "dft", "known_error": "In our tests on 11 semiconductors with no atom heavier than tellurium, r²SCAN's split-off energies were typically 5% under the measured ones (in Carrier and Wei, arXiv:cond-mat/0403409), while its gaps are usually too narrow, and its spin splittings have had only one test against measurement (Sakano et al., arXiv:1205.3005)."}, "notes": ["The bands, and so the gap, were made self-consistent with spin–orbit coupling, with no atom moved.", "The crystal has an inversion, which with time reversal keeps every level twofold, so no band's spins are split.", "Coordinates of k are in the reciprocal axes of the conventional cell.", "The remaining notes are on the crystal's structure and ground state.", "The gap in r²SCAN is typically 20 to 30% too narrow, by our tests."], "caution": "The crystal's structure or ground state is in some doubt; see the notes after the results.", "structure": {"cell": {"a": 7.539, "b": 6.349, "c": 9.037, "beta": 105.06}, "sites": [["Mo", "2e", 0.1036, 0.25, 0.214], ["Mo", "2e", 0.3256, 0.25, 0.6495], ["P", "2e", 0.5658, 0.25, 0.3822], ["P", "2e", 0.9913, 0.25, 0.8317], ["O", "2e", 0.1003, 0.25, 0.7046], ["O", "2e", 0.1277, 0.25, 0.9862], ["O", "2e", 0.145, 0.25, 0.4134], ["O", "2e", 0.3998, 0.25, 0.2492], ["O", "2e", 0.4697, 0.25, 0.8224], ["O", "2e", 0.5187, 0.25, 0.5393], ["O", "2e", 0.8733, 0.25, 0.1551], ["O", "4f", 0.1347, 0.5578, 0.1989], ["O", "4f", 0.3107, 0.5545, 0.6172]], "relaxed_in": "r²SCAN", "starting_structure": "a calculated one from the Materials Project"}, "values": {"r²SCAN_gap_without_the_coupling_eV": 2.08, "r²SCAN_gap_with_the_coupling_eV": 2.08, "valence_top_at": "near k = (0.29, 0, 0.33)", "conduction_bottom_at": "near k = (0, 0.21, 0.46)", "valence_spin_splitting_meV": 0, "valence_spin_splitting_coefficient_α_eV_Å": 0, "conduction_spin_splitting_meV": 0, "conduction_spin_splitting_coefficient_α_eV_Å": 0}, "ground_state": {"method": "r²SCAN", "program": "dft", "energy_above_hull_meV_per_atom": 7, "magnetic_order": "none"}, "notes_on_the_results": {"notes": ["Without the coupling, neither edge is a threefold level that lies clear of the other bands, so no split-off energy is given.", "The remaining notes are on the crystal's structure and ground state.", "The crystal's relaxation began in space group P-1 with 30 atoms in the primitive cell, and ended within 0.03 Å of the higher symmetry of space group P2_1/m.", "The crystal lies 7 meV per atom above another structure of this formula, one built by analogy with a form of W₂P₂O₁₁, in space group Pnma."]}, "run_times": {"this_property": ["r²SCAN+SOC single point with band energies (30 atoms, 24 k-points, with a search for the band edges over many further k-points): 29 s on 16 vCPUs (Intel Xeon)."]}}